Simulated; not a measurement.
{"formula": "Ca2GaSbP", "space_group": "P2_1/m", "property": "Mössbauer parameters", "of": {"nucleus": "121Sb"}, "method": {"name": "r²SCAN+rVV10", "program": "dft", "known_error": "In our tests its isomer shifts missed 16 measured ones by 0.5 mm/s on average, and its quadrupole couplings missed 83 measured ones of various elements, three of them Sb's, by 10% in the median."}, "notes": ["The parameters are for atoms at rest. Velocities are for the γ ray of 37.13 keV. The coupling is eQVzz, for the ground level's tabulated quadrupole moment Q of −543 mb (Stone, IAEA, INDC(NDS)-0833, 2021).", "The isomer shift is against InSb, from the density at the nucleus by a straight line that is fitted to the measured shifts of 16 sites. In our tests that line put InSb itself at +0.47 mm/s, and not at zero. How well it ranks similar crystals hasn't been tested.", "Spin–orbit coupling is left out, which can move the gradients at and beside Sb. In our tests it moved some heavy elements' by next to nothing, and Bi's in Bi₂Se₃ by over half."], "values": {"sites": {"Sb": {"isomer_shift_mm_per_s": 0.51, "quadrupole_coupling_mm_per_s": 6.4, "Vzz_1e21_V_per_m2": -14.6, "asymmetry": 0.39, "Vzz_axis": "at 80° to its shortest bond (to Ga)"}}}, "structure": {"cell": {"a": 7.174, "b": 4.201, "c": 9.226, "beta": 106.69}, "sites": [["Ca", "2e", 0.2109, 0.25, 0.3914], ["Ca", "2e", 0.2184, 0.25, 0.9774], ["Ga", "2e", 0.4959, 0.25, 0.7846], ["Sb", "2e", 0.7281, 0.25, 0.3238], ["P", "2e", 0.8241, 0.25, 0.8186]], "relaxed_in": "r²SCAN+rVV10", "starting_structure": "a calculated one from the Alexandria database"}, "ground_state": {"method": "r²SCAN+rVV10", "program": "dft", "energy_above_hull_meV_per_atom": 120, "magnetic_order": "none"}, "notes_on_the_results": {"notes": ["By Löwdin's projections, Sb's valence shell holds 1.53 s and 3.75 p electrons, of which the p orbital along the axis of Vzz holds 1.42 electrons, and the two across it 1.17 each on average. These counts move charge from anions to cations, so they compare only between sites with like neighbours, and to about 0.03 electron. In our tests such counts followed large changes of a gradient, but not always those of about 10%. In a few test crystals an s electron was worth about −19 mm/s of shift, and a p electron +1."]}, "run_times": {"this_property": ["r²SCAN+rVV10 single point with electric field gradients, 2 runs (10 atoms): 16 s (700 k-points) and 69 s (1,512 k-points) on 16 vCPUs.", "r²SCAN+rVV10 single point (10 atoms, 320 k-points): 23 s on 16 vCPUs (Intel Xeon).", "Together these used 29 vCPU-minutes."]}}